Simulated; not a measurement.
{"conductor": "Al2Sc (C15)", "space_group": "Fd-3m (227)", "shape": "a free-standing (111) film with both faces ending in Al that, as cut, lies 1.64 Å above the next layer, of Sc", "atoms_in_the_bare_cut's_repeat": "Al23Sc10", "nominal_thickness_nm_at_r²SCAN's_lattice": 2.4, "series": ["The (111) films of Al2Sc (C15) with both faces ending in Al that, as cut, lies 1.64 Å above the next layer, of Sc"], "about": "The ballistic conductance counts the channels that are open along the current, with the atoms at rest. It's the most that this perfect periodic structure could pass, with ideal contacts, and isn't a resistivity: a real line conducts far less once it's longer than a mean free path, and roughness can scatter its surface's states most.", "method": "Plane-wave PAW DFT in VASP, in r²SCAN, PBEsol and RPBE, at 450 eV, with the datasets Al and Sc_sv, about 15 Å of vacuum and no dipole correction. The structure is r²SCAN's, and in PBEsol and RPBE it's scaled evenly to that method's own bulk volume, without being relaxed again. The self-consistent run, which gives the work function, has a Gaussian smearing of 0.06 eV, and k-points that span 60 Å or more. In its fixed potential we took the bands and their slopes at 37 k-points in r²SCAN. Our own script then continued each level linearly across its cell of that mesh, found the chemical potential at 300 K, and averaged the number of open channels over the electrons' energies. The bulk's values are calculated likewise, along the same direction. The nominal thickness is that of a layer that holds the conductor's atoms at the bulk's mean volume for an atom. The excess energy is at 0 K, over as much of the bulk crystal as its atoms make, with the rest as Al metal. That is a lower bound, as the conductor may form a richer compound before it can stand beside that element. 1 fΩ m² is 10⁻¹⁵ Ω m², and one quantum is 77.5 µS.", "structure_found_by": "It's a flat cut through the crystal. It keeps r²SCAN's bulk lattice along its plane, in the shortest repeat. PBEsol relaxed all its atoms, both as cut and from a shaken start with no symmetry. The shaken one ended no lower, to within 10 meV, so r²SCAN then relaxed the other. Longer repeats and other packings weren't searched, so it needn't be the lowest form, and a real film might reconstruct or break up. r²SCAN's relaxation has 0.1 eV of smearing, and k-points that span 40 Å or more. With those it also tried a start with parallel moments and one with mixed signs. No moment of 0.1 μB stayed that lowers the cell by 3 meV, so the final runs start with no spin.", "tests": "Our sums gave free electrons' exact conductance within 1% in one, two and three dimensions, but they can miscount at a node or a small gap, usually upwards, unless the mesh there is very fine. Several metals' bulk conductances are within about 1% of those that a second code, our DFT code, gave by another method, and CoSi's and CuAl2's within 3%. A finer mesh moved most tested bulks' by at most about 1%. In seven films, of Cu, Ru, Mo, NiAl, MoP, CoSi and NbAs, a cutoff of 600 eV, 5 Å more vacuum, denser k-points or a finer mesh for the bands moved r²SCAN's conductance by at most 1.1%, its excess energy by 0.4% and its work function by 0.03 eV (0.7%). ", "lab_check": "The conductance hasn't been checked against measurements. The work functions missed our check, on 24 clean faces of ten elements, in films of 1.5 nm or more, against Derry, Kern and Worth's recommended values (as arXiv:1902.07811 quotes them). On average r²SCAN's were 0.28 eV (5.9%) off, PBEsol's 0.20 eV (4.2%) and RPBE's 0.41 eV (8.7%), mostly too low, where our mark was 5%. Their changes between faces were 38 to 43% off, against a mark of 35%, though about 89% had the right sign.", "results": {"r²SCAN": {"ballistic_conductance_along": {"[10-1]": {"in_quanta_of_2e2_over_h_per_nm_of_width": 13.8, "per_area_of_the_cross_section_per_fOhm_m2": 0.444, "the_bulk's_per_fOhm_m2": 0.544, "over_the_bulk's": 0.817, "quanta_with_the_chemical_potential_shifted_by_eV": {"-0.2": 15.1, "-0.1": 14.9, "+0.1": 10.9, "+0.2": 10.6}}, "[1-21]": {"in_quanta_of_2e2_over_h_per_nm_of_width": 13.5, "per_area_of_the_cross_section_per_fOhm_m2": 0.436, "the_bulk's_per_fOhm_m2": 0.547, "over_the_bulk's": 0.796, "quanta_with_the_chemical_potential_shifted_by_eV": {"-0.2": 15.2, "-0.1": 14.9, "+0.1": 10.8, "+0.2": 10.6}}}, "density_of_states_at_the_chemical_potential_per_eV_and_atom_of_the_conductor": 0.57, "the_bulk's_density_of_states": 0.564, "work_function_eV": 4.39, "excess_energy_eV_per_atom": 0.092, "excess_energy_per_nominal_surface_J_m2": 0.98}, "PBEsol": {"lengths_scaled_by": 0.9965, "ballistic_conductance_along": {"[10-1]": {"in_quanta_of_2e2_over_h_per_nm_of_width": 13.8, "per_area_of_the_cross_section_per_fOhm_m2": 0.446, "the_bulk's_per_fOhm_m2": 0.545, "over_the_bulk's": 0.818, "quanta_with_the_chemical_potential_shifted_by_eV": {"-0.2": 15.2, "-0.1": 15.0, "+0.1": 10.8, "+0.2": 10.6}}, "[1-21]": {"in_quanta_of_2e2_over_h_per_nm_of_width": 13.5, "per_area_of_the_cross_section_per_fOhm_m2": 0.437, "the_bulk's_per_fOhm_m2": 0.547, "over_the_bulk's": 0.799, "quanta_with_the_chemical_potential_shifted_by_eV": {"-0.2": 15.2, "-0.1": 15.0, "+0.1": 10.7, "+0.2": 10.4}}}, "density_of_states_at_the_chemical_potential_per_eV_and_atom_of_the_conductor": 0.624, "the_bulk's_density_of_states": 0.627, "work_function_eV": 4.37, "excess_energy_eV_per_atom": 0.1, "excess_energy_per_nominal_surface_J_m2": 1.07}, "RPBE": {"lengths_scaled_by": 1.0119, "ballistic_conductance_along": {"[10-1]": {"in_quanta_of_2e2_over_h_per_nm_of_width": 13.6, "per_area_of_the_cross_section_per_fOhm_m2": 0.435, "the_bulk's_per_fOhm_m2": 0.533, "over_the_bulk's": 0.816, "quanta_with_the_chemical_potential_shifted_by_eV": {"-0.2": 15.1, "-0.1": 14.9, "+0.1": 10.8, "+0.2": 10.5}}, "[1-21]": {"in_quanta_of_2e2_over_h_per_nm_of_width": 13.4, "per_area_of_the_cross_section_per_fOhm_m2": 0.426, "the_bulk's_per_fOhm_m2": 0.536, "over_the_bulk's": 0.796, "quanta_with_the_chemical_potential_shifted_by_eV": {"-0.2": 15.0, "-0.1": 14.9, "+0.1": 10.6, "+0.2": 10.4}}}, "density_of_states_at_the_chemical_potential_per_eV_and_atom_of_the_conductor": 0.632, "the_bulk's_density_of_states": 0.631, "work_function_eV": 4.24, "excess_energy_eV_per_atom": 0.079, "excess_energy_per_nominal_surface_J_m2": 0.83}}, "agreement_on_the_conductance_per_area": {"[10-1]": {"range_across_methods_as_percent_of_their_mean": 2, "it_is": "below the bulk's in every method"}, "[1-21]": {"range_across_methods_as_percent_of_their_mean": 2, "it_is": "below the bulk's in every method"}}, "inside_the_film": {"about": "In r²SCAN. The shares of the conductance along [10-1] weigh each state by its projections on the atoms' spheres, which favour d orbitals.", "layers": 21, "spacings_of_the_top_layers_in_the_bulk_and_here_A": [[1.636, 1.461], [0.545, 0.678], [0.545, 0.605]], "percent_of_the_conductance_by_layer_from_the_top": [["Al3", 2.9], ["Sc", 8.1], ["Al", 0.6], ["Sc", 8.9], ["Al3", 2.0], ["Sc", 7.6], ["Al", 0.8], ["Sc", 8.4], ["Al3", 2.1], ["Sc", 8.4], ["Al", 0.7], ["Sc", 8.4], ["Al3", 2.1], ["Sc", 8.4], ["Al", 0.8], ["Sc", 7.6], ["Al3", 2.0], ["Sc", 8.9], ["Al", 0.6], ["Sc", 8.1], ["Al3", 2.9]]}, "structure_in_r²SCAN": {"repeat_A": [[5.3436, 0.0, 0.0], [2.6718, 4.6277, 0.0]], "currents'_directions": {"[10-1]": [1.0, 0.0, 0.0], "[1-21]": [0.0, -1.0, 0.0]}, "atoms_A": [["Al", 1.352, 3.866, 7.536], ["Al", 0.0, 1.524, 7.536], ["Al", 3.992, 3.866, 7.536], ["Sc", 2.672, 1.543, 8.997], ["Al", 0.0, 3.085, 9.675], ["Sc", 2.672, 4.628, 10.28], ["Al", 4.011, 2.316, 11.866], ["Al", 5.344, 4.624, 11.866], ["Al", 1.333, 2.316, 11.866], ["Sc", 2.672, 4.628, 13.497], ["Al", 2.672, 1.543, 14.045], ["Sc", 0.0, 3.085, 14.594], ["Al", 1.336, 0.771, 16.222], ["Al", 2.672, 3.085, 16.222], ["Al", -1.336, 0.771, 16.222], ["Sc", 0.0, 3.085, 17.853], ["Al", 2.672, 4.628, 18.4], ["Sc", 2.672, 1.543, 18.947], ["Al", 1.336, 3.857, 20.578], ["Al", 0.0, 1.542, 20.578], ["Al", 4.007, 3.857, 20.578], ["Sc", 2.672, 1.543, 22.206], ["Al", 0.0, 3.085, 22.755], ["Sc", 2.672, 4.628, 23.303], ["Al", 4.005, 2.312, 24.934], ["Al", 5.344, 4.631, 24.934], ["Al", 1.339, 2.312, 24.934], ["Sc", 2.672, 4.628, 26.52], ["Al", 2.672, 1.543, 27.125], ["Sc", 0.0, 3.085, 27.803], ["Al", 1.32, 0.762, 29.264], ["Al", 2.672, 3.104, 29.264], ["Al", -1.32, 0.762, 29.264]]}, "run_times": ["r²SCAN relaxation of a bulk crystal, in VASP, 4 runs (1 to 6 atoms): 12 to 64 s each on 16 vCPUs (AMD EPYC, Intel Xeon).", "r²SCAN bands of a bulk crystal, in VASP (6 atoms): 195 s on 32 vCPUs (AMD EPYC).", "PBEsol relaxation of a bulk crystal, in VASP, 4 runs (1 to 6 atoms): 6 to 39 s each on 16 vCPUs (AMD EPYC, Intel Xeon).", "PBEsol bands of a bulk crystal, in VASP (6 atoms): 81 s on 32 vCPUs (AMD EPYC).", "RPBE relaxation of a bulk crystal, in VASP, 4 runs (1 to 6 atoms): 6 to 61 s each on 16 vCPUs (AMD EPYC, Intel Xeon).", "RPBE bands of a bulk crystal, in VASP (6 atoms): 93 s on 32 vCPUs (AMD EPYC).", "PBEsol relaxation of a film, in VASP, 2 runs (33 atoms): 636 to 1,519 s each on 32 vCPUs (AMD EPYC).", "r²SCAN relaxation of a film, in VASP (33 atoms): 1,181 s on 32 vCPUs (AMD EPYC).", "r²SCAN single point of a film, in VASP, 2 runs (33 atoms): 1,479 to 1,758 s each on 32 vCPUs (AMD EPYC, Intel Xeon).", "r²SCAN bands of a film, in VASP (33 atoms): 2,515 s on 32 vCPUs (Intel Xeon).", "r²SCAN single point of a bulk crystal, in VASP, 2 runs (1 to 6 atoms): 20 to 245 s each on 16 vCPUs (AMD EPYC, Intel Xeon).", "PBEsol bands of a film, in VASP (33 atoms): 1,142 s on 32 vCPUs (AMD EPYC).", "PBEsol single point of a bulk crystal, in VASP, 2 runs (1 to 6 atoms): 5 to 55 s each on 16 vCPUs (AMD EPYC, Intel Xeon).", "RPBE bands of a film, in VASP (33 atoms): 1,029 s on 32 vCPUs (Intel Xeon).", "RPBE single point of a bulk crystal, in VASP, 2 runs (1 to 6 atoms): 37 to 92 s each on 16 vCPUs (AMD EPYC)."]}